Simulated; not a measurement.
{"formula": "SiC", "space_group": "P6_3mc", "property": "orbital make-up of the electronic states", "method": {"name": "r²SCAN, with Löwdin's projections of the states", "program": "our DFT code", "known_error": "In our tests on 61 crystals, our DFT code and VASP agreed within 0.05 eV on a centre and 1 point on a share nine times in ten, but another choice of orbitals often changes a share by 10 to 60% of itself, and typically moves a centre by 0.1 eV, or by 0.3 for an early metal's d and 0.7 for a metal's p."}, "notes": ["Our DFT code projects the states on free atoms' orbitals, made orthogonal by Löwdin's method, and our own script averages over energy, so counts and shares are approximate.", "A shell's centre is the mean energy of the middle 80% of its filled states, over all its element's atoms, and its marks are the means around their 10% and 90% points. Its count includes its share of the bonds, so a formally empty shell has one too.", "Energies are from the valence-band top, and states are counted down to −17 eV. A shell may have gaps between its marks, so its centre is a mean and needn't be a level. Weight in a distant band can pull a mark far out, and the centre too.", "The shares of the highest filled and the lowest empty state are means over any states that are degenerate with them. Those within 0.3 eV can differ, since a flatter band nearby can outweigh that state.", "The remaining notes are on the crystal's structure and ground state.", "The gap in r²SCAN is typically 20 to 30% too narrow, by our tests."], "caution": "Some of these results are doubtful; see the notes after them.", "structure": {"cell": {"a": 3.078, "c": 40.289}, "sites": [["Si", "2a", 0, 0, 0], ["Si", "2a", 0, 0, 0.125], ["Si", "2a", 0, 0, 0.2501], ["Si", "2b", "1/3", "2/3", 0.0625], ["Si", "2b", "1/3", "2/3", 0.3125], ["Si", "2b", "1/3", "2/3", 0.4376], ["Si", "2b", "1/3", "2/3", 0.6876], ["Si", "2b", "1/3", "2/3", 0.8751], ["C", "2a", 0, 0, 0.0469], ["C", "2a", 0, 0, 0.1719], ["C", "2a", 0, 0, 0.297], ["C", "2b", "1/3", "2/3", 0.1095], ["C", "2b", "1/3", "2/3", 0.3594], ["C", "2b", "1/3", "2/3", 0.4844], ["C", "2b", "1/3", "2/3", 0.7346], ["C", "2b", "1/3", "2/3", 0.9221]], "relaxed_in": "r²SCAN", "starting_structure": "a calculated one from the Materials Project"}, "values": {"filled_shells": {"Si 3p": {"electrons_per_atom": 2.0, "centre_eV": null, "lower_mark_eV": null, "upper_mark_eV": -1.7}, "C 2p": {"electrons_per_atom": 3.8, "centre_eV": -3.67, "lower_mark_eV": -7.7, "upper_mark_eV": -1.1}}, "shares_within_0.3_eV_of_the_valence_band_top_percent": {"C 2p": 89, "Si 3p": 7, "the rest": 4}, "shares_within_0.3_eV_of_the_conduction_band_bottom_percent": {"Si 3p": 49, "C 2p": 7, "the rest": 45}, "shares_of_the_highest_filled_state_percent": {"C 2p": 92, "Si 3p": 4, "the rest": 4}, "shares_of_the_lowest_empty_state_percent": {"Si 3p": 49, "C 2p": 6, "the rest": 45}}, "ground_state": {"method": "r²SCAN", "program": "our DFT code", "energy_above_hull_meV_per_atom": 0, "magnetic_order": "none"}, "notes_on_the_results": {"notes": ["Part of Si 3p lies far down, among the s bands, which pull its lower mark down to −13.2 eV, and can pull its centre too, which comes out at −6.19 eV, so neither is given as a value.", "The rest of the states lies in shells that aren't named, such as most elements' outer s, or in no orbital, as between the atoms. At the conduction-band bottom it is so large that the named shells are a poor description.", "The remaining notes are on the crystal's structure and ground state.", "One structure of this formula that might lie lower, SiC (a second form in space group R3m, with 98 atoms in its primitive cell), went uncalculated, so the energy above the hull may be too low."]}, "run_times": {"this_property": ["Our DFT code, r²SCAN single point with density of states (32 atoms, 300 k-points, 1,323-point k-mesh for the density of states): 49 s on 16 vCPUs (AMD EPYC)."]}}